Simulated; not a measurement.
{"formula": "ZnMn2O4", "space_group": "I4_1/amd", "property": "the electronic and static permittivities, Born charges and optical vibrations at Γ", "method": {"name": "the dielectric response, starting from the crystal as relaxed in r²SCANh", "program": "our DFT code", "run_in": "r²SCAN, with HSE06's ε∞", "as_run": ["A magnet's response isn't set up here in r²SCANh, so the crystal was relaxed again in r²SCAN. Its cell is then 0.5% larger, and its gap on the k-mesh is 1.31 eV."], "in_general": "Perturbation theory gives the electronic permittivity and, except in most magnets, the Born charges. Where it can't take the ground state's functional, another stands in. Harmonic vibrations give the ions' part. Against measurements, r²SCAN's electronic permittivity was typically 5% off (HSE06's 2%), at worst 31% high or 66% low, and the top frequency 3%. Across 120 crystals, r²SCAN's static permittivity was typically 4% off below 20, and 21% above. Our DFT code gives the electrons' response and force constants. A repeat uses VASP. Our own scripts take slopes where runs give only forces or Berry phases, impose symmetry and sum rules, find the modes, and apply Gonze and Lee's formulas.", "caveats": ["Our DFT code calculated the vibrations at Γ and the Born charges in r²SCAN, from the forces and the Berry phases with atoms moved, for the relaxed crystal, in its magnetic order and averaged over that order's domains. Perturbation theory here doesn't take that functional with spin, so the electronic permittivity is HSE06's, on the same structure. In our tests HSE06's electronic permittivity was 5% below the measured one in MnO, and 7 to 25% below PBEsol+U's in four oxides."]}, "notes": ["A magnet's response isn't set up here in r²SCANh, so the crystal was relaxed again in r²SCAN. Its cell is then 0.5% larger, and its gap on the k-mesh is 1.31 eV.", "Our DFT code calculated the vibrations at Γ and the Born charges in r²SCAN, from the forces and the Berry phases with atoms moved, for the relaxed crystal, in its magnetic order and averaged over that order's domains. Perturbation theory here doesn't take that functional with spin, so the electronic permittivity is HSE06's, on the same structure. In our tests HSE06's electronic permittivity was 5% below the measured one in MnO, and 7 to 25% below PBEsol+U's in four oxides."], "values": {"electronic_permittivity": "4.51 (in HSE06, on the structure from r²SCAN)", "static_permittivity": 11.2, "refractive_index": "2.124 (in HSE06, on the structure from r²SCAN)", "birefringence": "0.246 (in HSE06, on the structure from r²SCAN)", "lowest_optical_vibration_at_Γ_in_cm⁻¹": "126 (in r²SCAN)", "highest_vibration_at_Γ_without_the_longitudinal_shift_in_cm⁻¹": "675 (in r²SCAN)", "highest_vibration_at_Γ_with_the_longitudinal_shift_in_cm⁻¹": 736}, "structure": {"origin_choice": 2, "cell": {"a": 5.692, "c": 9.243}, "sites": [["Zn", "4a", 0, 0.75, 0.125], ["Mn", "8d", 0, 0, 0.5], ["O", "16h", 0, 0.0246, 0.2545]], "relaxed_in": "r²SCANh", "starting_structure": "a measured one from the Crystallography Open Database"}, "notes_on_the_results": {"notes": ["Electronic permittivity ε∞, with the ions held: 4.85 in the plane of a and b and 3.83 along c, with a mean of 4.51. Well below the gap and above the vibrations, the mean gives a refractive index of 2.124, and the birefringence is 0.246, with the lower index for a field along c.", "Born charges in e, as means over directions: Zn +2.38, Mn +3.05 (principal values +2.23, +2.27 and +4.66), O −2.12 (principal values −2.58, −2.15 and −1.63).", "Static permittivity, with the ions free and the cell held: 11.1 in the plane of a and b and 11.4 along c, with a mean of 11.2. Of the 6.66 that the ions add to the mean, 2.56 comes from the vibration at 499 cm⁻¹ (kinetic energy 67% O and 33% Mn), 2.25 from that at 280 cm⁻¹ (73% O and 23% Mn) and 0.60 from that at 247 cm⁻¹ (42% O, 41% Mn and 17% Zn). The lowest vibration that adds 0.1 or more is at 126 cm⁻¹ (70% Mn, 17% O and 13% Zn), and adds 0.11. The polar vibrations' mean frequency, weighted by what each adds and taken over inverse squares, is 298 cm⁻¹.", "Optical vibrations at Γ, without the longitudinal shift, run from 126 to 675 cm⁻¹, and number 39. The lowest one's kinetic energy is 70% Mn, 17% O and 13% Zn, and the highest one's 100% O. With the field that a long polar wave brings, the highest frequency in any direction is 736 cm⁻¹, and that vibration's kinetic energy is 70% O and 28% Mn.", "For comparison, the crystal was relaxed again and calculated wholly in PBEsol, with a U of 3.9 eV on Mn. Its volume there is 0.7% larger. That gives a mean electronic permittivity of 5.69 and a static one of 11.7, with the lowest vibration at 125 cm⁻¹."]}, "run_times": {"this_calculation": ["Our DFT code, r²SCAN single point (14 atoms, 4×4×4 k-mesh, spin-polarised): 14 s on 4 vCPUs (Intel Xeon).", "Our DFT code, r²SCAN single point (14 atoms, 245 k-points, spin-polarised): 8 s on 16 vCPUs (AMD EPYC).", "Our DFT code, r²SCAN relaxation (14 atoms, 4×4×4 k-mesh, spin-polarised, 5 steps): 6 s on 16 vCPUs (AMD EPYC).", "Our DFT code, r²SCAN single point with band energies, 2 runs (14 atoms, 245 k-points, spin-polarised): 8 s (bands at 47 k-points) and 16 s (bands at 131 k-points) on 16 vCPUs (Intel Xeon).", "Our DFT code, r²SCAN finite-difference Γ-point phonons with their ground state (14 atoms, 144 k-points, spin-polarised): 6.4 min on 16 vCPUs (AMD EPYC).", "Our DFT code, r²SCAN single point with Berry-phase polarisation, 12 runs (14 atoms, 7×7×7 k-mesh, spin-polarised): 50 s to 2.7 min each on 16 vCPUs, summing to 22 min.", "Our DFT code, HSE06 single point (14 atoms, 4×4×4 k-mesh, spin-polarised): 38 s on 16 vCPUs (AMD EPYC).", "Our DFT code, HSE06 DFPT permittivity and Born charges with their ground state (14 atoms, 4×4×4 k-mesh, spin-polarised): 6.5 min on 32 vCPUs (AMD EPYC).", "Our DFT code, PBEsol+U single point, 4 runs (14 atoms, spin-polarised): from 9 s (32 k-points, light settings) to 13 s (4×4×4 k-mesh) on 4 vCPUs (Intel Xeon), summing to 47 s.", "Our DFT code, PBEsol+U single point (14 atoms, 245 k-points, spin-polarised): 8 s on 16 vCPUs (AMD EPYC).", "Our DFT code, PBEsol+U search for the lowest filling of the orbitals, 2 runs (14 atoms, 16 k-points, spin-polarised, light settings): 8 to 11 s each on 4 vCPUs (Intel Xeon).", "Our DFT code, PBEsol+U relaxation (14 atoms, 4×4×4 k-mesh, spin-polarised, 6 steps): 8 s on 16 vCPUs (AMD EPYC).", "Our DFT code, PBEsol+U single point with band energies, 3 runs (14 atoms, 245 k-points, spin-polarised): from 7 s (bands at 68 k-points) to 8 s (bands at 138 k-points) on 16 vCPUs (AMD EPYC), summing to 22 s.", "Our DFT code, PBEsol+U DFPT Γ-point phonons, permittivity and Born charges with their ground state (14 atoms, 144 k-points, 288-point k-mesh for the field's response in a reduced basis, spin-polarised): 9.0 min on 16 vCPUs (AMD EPYC).", "Together these used 14 vCPU-hours."]}}